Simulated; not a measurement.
{"formula": "InGaO3", "space_group": "R-3", "property": "point defect", "of": {"defect": "Mg on Ga's site"}, "method": {"name": "r²SCAN supercell at one k-point, searched from several starting structures in PBEsol, relaxed in VASP, given its energies by single points in our DFT code, corrected for its size, and set against HSE06's band edges", "program": "VASP 6.6.1 for the supercells' structures, with our DFT code for their energies, our DFT code for the band edges and the permittivity, and pydefect 0.10.1 for the correction", "known_error": "Twenty-four acceptors' levels were 0.26 eV from measured ones on average, and mostly too deep, and localised holes were up to 0.8 eV too deep; formation energies were 0.5 eV off for Schottky and Frenkel pairs, nearly all in halides, and a like calculation of neutral oxygen vacancies was 0.8 eV off. All those tests but the oxygen vacancies' had VASP's energies for the supercells, and not our DFT code's. The cells weren't relaxed again in our DFT code, which would usually change the energies only slightly. A capture's relaxation and emission peak are more sensitive to that."}, "notes": ["Charges from +1 to −1 were calculated, in a supercell of 80 atoms whose images lie 10.5 Å apart. There, at one mean-value k-point, away from Γ, VASP relaxed seven defect structures with PBEsol, and then, with r²SCAN, the best at each charge that the defect held. A relaxation stops, often at its first step in the second functional, once it is predicted to gain under 4 meV more in the first or 8 meV in the second, and that gain is counted. One that runs out of steps may have up to 50 meV left. The size correction (after Kumagai and Oba) uses a static permittivity of 12.1 to 16.2 by axis.", "The remaining notes are on the crystal's structure and ground state.", "The gap of an oxide of Zn, Cd, In or tetravalent Sn in r²SCAN is often half the real one."], "caution": "Some of these results are doubtful; see the notes after them.", "structure": {"cell": {"a": 5.226, "c": 14.113}, "sites": [["In", "6c", 0, 0, 0.1382], ["Ga", "6c", 0, 0, 0.3504], ["O", "18f", 0.0223, 0.3797, 0.9216]], "relaxed_in": "r²SCAN", "starting_structure": "a calculated one from the Alexandria database"}, "values": {"host_band_gap_eV": 3.42, "stable_charges": [0, -1], "further_charges_may_be_stable": true, "transition_levels": [{"charges": "0/-1", "above_valence_band_eV": 0.96, "below_conduction_band_eV": 2.46, "kind": "hole localised at the defect"}], "formation_energy_with_fermi_level_at_valence_band_top_eV": {"+1": null, "0": 2.33, "-1": 3.29}, "formation_energy_with_fermi_level_in_mid_gap_eV": 1.58, "growth_for_these_energies": {"favours_the_defect": "most", "chemical_potentials_from_elements_at_0_K_eV": {"Mg": -5.21, "Ga": -3.57}, "in_equilibrium_with": ["the phases into which the crystal would decompose, in its place", "O₂ gas at 1000 K and 1 bar", "solid In₂O₃ from the Materials Project", "solid MgGa₂O₄ from OQMD"]}, "unpaired_electrons": {"0": 1, "-1": 0}, "capture_of_a_carrier": {"charge_before": 0, "captures": "electron", "zero_phonon_line_eV": 2.46, "relaxation_energy_eV": 1.06, "mean_phonon_energy_meV": 48, "huang_rhys_factor": 22.1, "classical_barrier_to_nonradiative_capture_eV": 0.46, "emission_peak_if_radiative_eV": 1.39, "emission_width_at_300_K_eV": 0.62}}, "ground_state": {"method": "r²SCAN", "program": "our DFT code", "energy_above_hull_meV_per_atom": 44, "magnetic_order": "none"}, "notes_on_the_results": {"notes": ["Aligned by the mean electrostatic potential, HSE06's valence-band top lies 0.77 eV below r²SCAN's, and its conduction-band bottom 0.21 eV above r²SCAN's, whose gap is 2.44 eV with the supercell's settings. Unless it is said below, a deep level stays put while those edges move, so its depth changes by that edge's shift.", "The formation energies and levels are from single points in our DFT code with r²SCAN, at the same k-point, on the structures that VASP relaxed: the perfect cell's and the defect's at charges of +1, 0 and −1, and also as the trapped hole distorts it. The elements' energies are our DFT code's too, as the chemical potentials are. The structures, the spins, the orbitals that decide which states count and the relaxation that follows a capture are VASP's. So are r²SCAN's own gap and band edges above, and the energy by which the perfect crystal traps a carrier, which therefore compares only roughly with the energies here.", "At the level (0/−1) the hole is localised on a single O (one with 1 Ga, 2 In and 1 Mg neighbours). Its energy is taken from the orbital that it empties, in the distorted cell with that orbital filled, since r²SCAN would spread it out, and moves with the valence-band top from r²SCAN to HSE06. It isn't known whether the defect can turn positive, since no starting structure put a second hole into the first one's distortion.", "At a charge of −1, it has 6 O at 2.02 to 2.13 Å, where Ga had 6 O at 1.95 to 2.07 Å. At a charge of 0 the defect has the localised hole. 74% of its orbital is on one O, with 6% on another O nearby. The first O's bond to Ga, of 1.93 Å, lengthens by 0.08 Å, its 2 bonds to In, of 2.07 to 2.23 Å, lengthen by between 0.07 and 0.12 Å, and its bond to Mg, of 2.13 Å, lengthens by 0.31 Å. The O moves 0.21 Å relative to those neighbours.", "At a charge of +1 it or the atoms near it can rearrange, but the best such structure that was found didn't come out stable: it has 6 O at 1.91 to 2.14 Å, where Ga had 6 O at 1.95 to 2.07 Å, and lies 0.3 Å off the site.", "These energies put the crystal 42 meV per atom above its competing phases of other formulas, so it is taken as level with them, which narrows the chemical potentials' range or fixes them.", "At a charge of 0 the defect can capture an electron from the conduction-band bottom, which frees 2.46 eV. The atoms then move, by 2.6 amu^½ Å in mass-weighted distance, and give 1.06 eV to phonons, so the emission peaks at 1.39 eV. Of that relaxation, 0.29 eV is the correction for the cell's size, mostly for the ions' polarisation beyond it. The motion and its forces are only those within the cell. By the forces that set off that motion, the phonons' mean energy is 48 meV, and so the Huang–Rhys factor is 22. That makes the band 0.53 eV wide at half its height in the cold, and 0.62 eV at 300 K. The two states' parabolas cross 0.46 eV up, which is the classical barrier to capture without light. Any error in HSE06's gap passes into these energies. Stiff modes rule the phonons' mean energy, so the Huang–Rhys factor is a lower bound. In our tests in GaN, this method's emission peaks were 0.15 to 0.9 eV too low.", "By this method a hole also traps itself in the perfect crystal, by 0.46 eV, so no more than the rest of its depth binds it to the defect.", "O₂ is taken as no richer than at 1000 K and 1 bar, and all else is at 0 K. With the Fermi level less than 0.13 eV below the conduction-band bottom its energy is below zero, so it would form until it had pushed the Fermi level back.", "Only the nearest neighbours are listed, so longer bonds may be left out. HSE06 often makes so wide a gap too narrow, by a few tenths of an eV or, in the widest, by over 2 eV, so levels may lie further from one edge or both than is given, and one just inside the true gap may be missed. The edges' error also passes into the formation energies of charged states, and of those with a shallow or localised carrier.", "With two or more holes, this defect may have a lower structure than the search found, since two O atoms can then bond, and not every pair was tried. So the values that this is likeliest to change aren't given, and the others are for the structures that were found.", "The remaining notes are on the crystal's structure and ground state.", "The crystal lies 44 meV per atom above another structure of this formula, a measured one (COD 4031807) in space group P6_3/mmc."]}, "run_times": {"this_property": ["Our DFT code, r²SCAN single point, 6 runs: from 7 s (10 atoms, 98 k-points) to 98 s (80 atoms, 1 k-point, spin-polarised) on 4 vCPUs, summing to 5.8 min.", "Our DFT code, HSE06 single point with band energies (10 atoms, 98 k-points, bands at 3 k-points): 50 s on 16 vCPUs (AMD EPYC).", "Our DFT code, r²SCAN single point with band energies, 2 runs (10 atoms, 196 k-points): 9 s (bands at 4 k-points) and 15 s (bands at 18 k-points) on 4 vCPUs.", "Our DFT code, r²SCAN DFPT Γ-point phonons, permittivity and Born charges with their ground state (10 atoms, 5×5×5 k-mesh, further k-points of its own for the field's response): 31 s on 16 vCPUs (AMD EPYC).", "pydefect, finite-size charge corrections, 14 runs: 2 s each on 4 vCPUs (AMD EPYC), summing to 28 s.", "Its runs, timed or not, include those on the perfect crystal, and any on an element, but not those behind its hull of competing phases."]}}